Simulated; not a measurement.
{"formula": "LaYS2", "space_group": "P4/mmm", "property": "optical response and colour of a metal", "method": {"name": "r²SCAN", "program": "dft", "known_error": "In our tests on 21 metals, its reflectance near 633 nm missed the measured one by 4 percentage points in the median, but by 19 to 28 in copper, TiN and AuAl₂, and in an earlier test by 38 in VN."}, "notes": ["The spectrum is that of independent particles, without local fields or spin–orbit coupling. The free electrons' damping isn't calculated, but taken as 0.1 eV. The transitions between bands are smeared by 0.1 eV, and their lifetimes, which would smooth peaks and dips, are left out.", "A reflectance is a flat surface's at normal incidence, and the colour is that of its mirror reflection in daylight. They and ε are means over polarisations. The film is free-standing and has that mean ε, and the sunlight is AM1.5G. The sphere is far smaller than the wavelength, and a value for a range is a mean over photon energy.", "r²SCAN misplaces the f levels of La, so the transitions from or to them are unreliable.", "The lowest plasmon is taken as the first energy at which ε₁ rises through zero with an ε₂ under 2, or under 5 if that zero is sharp. The strongest peak of energy loss can lie far higher."], "values": {"unscreened_plasma_energy_of_free_electrons_eV": 6.08, "polarisation_of_plasmon_and_onset": "none, as they are those of the mean ε", "lowest_plasmon_eV": 2.9, "interband_onset_eV": null, "width_of_clear_window_above_plasmon_eV": 0.0, "reflectance_percent": {"450 nm": 27, "550 nm": 47, "633 nm": 71, "650 nm": 73}, "permittivity_at_633_nm": {"ε1": -4.6, "ε2": 2.4}, "interband_ε2": {"0.5 eV": 8.7, "0.75 eV": 4.0, "1 eV": 2.5, "1.25 eV": 1.9, "1.5 eV": 1.9, "2 eV": 1.9, "3 eV": 1.7, "5 eV": 3.8}, "plasmonic_quality_−ε1/ε2_at_633_nm": 1.9, "colour_CIELAB": {"L*": 76, "a*": 12, "b*": 29, "C*": 31}, "sunlight_absorbed_by_an_opaque_piece_percent": 31, "daylight_through_a_10_nm_film_percent": 75, "width_of_hyperbolic_range_eV": 0.0, "absorption_of_a_small_sphere_in_water_um2_per_um3": {"400 to 700 nm": 56, "700 to 1350 nm": 6.1}, "mean_interband_ε2_from_800_to_2500_nm": 3.2}, "structure": {"cell": {"a": 4.049, "c": 5.718}, "sites": [["La", "1a", 0, 0, 0], ["Y", "1d", 0.5, 0.5, 0.5], ["S", "1b", 0, 0, 0.5], ["S", "1c", 0.5, 0.5, 0]], "relaxed_in": "r²SCAN", "starting_structure": "a calculated one from the Open Quantum Materials Database"}, "ground_state": {"method": "r²SCAN", "program": "dft", "energy_above_hull_meV_per_atom": 57, "magnetic_order": "none"}, "notes_on_the_results": {"notes": ["With the transitions between bands, the lowest plasmon lies at 2.90 eV, where the mean ε₁ rises through zero and ε₂, with the free electrons' part, is 2.0. By axis, the lowest plasmons are: none under 8 eV (a zero at 2.85 eV is too damped) across c and 2.99 eV along c.", "Up to 8 eV, the mean ε₂ of the transitions between bands has local peaks of 2.6 at 2.6 eV and 8.7 at 6.7 eV. It is already over 1 at 0.3 eV, the lowest energy that is looked at, so no onset is given. But it falls under 1 higher up. Counting only energies below 5 eV, it stays there longest from 3.49 eV, and that stretch ends at 4.10 eV. It is over 1 at the plasmon, so no clear window, in which it would stay under 1, opens there.", "At 633 nm, depending on the polarisation, it reflects 72% across c and 67% along c, a contrast of 5 points.", "Between 0.5 and 5 eV, a small sphere of it in water absorbs with its most prominent peak at 2.08 eV, where its cross-section for each volume is 97 μm² per μm³ and ε is −3.3 + 2.1i for the polarisation that absorbs most. The sphere's plasmon needs ε₁ near −3.5 and a small ε₂.", "From 6.78 eV to 7.15 eV, ε₁ is negative for one polarisation and positive for another, and that is the widest of several such stretches. But to count as hyperbolic it has to be larger in size than ε₂ in both, and no such range is 0.05 eV wide. Within that stretch it comes nearest at 7.04 eV, where ε is 1.2 + 7.3i across c and −0.79 + 6.4i along c.", "The remaining notes are on the crystal's structure and ground state.", "The crystal lies 57 meV per atom above another structure of this formula, one built by analogy with a form of LaTmS₂, in space group R-3m."]}, "run_times": {"this_property": ["r²SCAN single point with independent-particle optics (4 atoms, 640 k-points, 320-point k-mesh for the optics, 62 bands, k·p interpolation between the k-points): 53 s on 4 vCPUs (Intel Xeon)."]}}